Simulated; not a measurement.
{"formula": "Y2Ru3Al", "space_group": "R-3m", "property": "plasma frequency and Fermi velocity", "method": {"name": "r²SCAN", "program": "The DFT code and BoltzTraP2 26.3.1", "known_error": "In our tests on 28 metals, its plasma frequencies missed the measured ones by 13% in the median and were mostly too high, most of all in the magnets Fe and FeSn, at 1.7 and 2.6 times the measured."}, "notes": ["BoltzTraP2 interpolated the bands from 231 irreducible k-points. The sums over the Fermi surface are at 300 K, without spin–orbit coupling. The plasma frequency is Drude's, unscreened. All electrons are taken to have one mean free path λ, which isn't calculated. Correlations that make electrons heavier are left out.", "These are the figures of the magnetic order that is given, and can change much with that order.", "The remaining notes are on the crystal's structure and ground state.", "r²SCAN can give a metal moments that are too large, or that the real one lacks, and can choose the wrong order."], "caution": "The crystal's structure or ground state is in some doubt; see the notes after the results.", "structure": {"cell": {"a": 5.43, "c": 12.693}, "sites": [["Y", "6c", 0, 0, 0.3756], ["Ru", "9d", 0.5, 0, 0.5], ["Al", "3a", 0, 0, 0]], "relaxed_in": "r²SCAN", "starting_structure": "a calculated one from the Alexandria database"}, "values": {"plasma_frequency_eV": 4.15, "rms_fermi_velocity_1e5_m_per_s": 4.44, "resistivity_times_mean_free_path_1e-16_ohm_m2": 13.7, "lowest_plasma_frequency_eV": 4.02, "highest_plasma_frequency_eV": 4.41, "resistivity_times_mean_free_path_along_best_axis_1e-16_ohm_m2": 13.5, "resistivity_times_mean_free_path_along_worst_axis_1e-16_ohm_m2": 13.7, "spin_polarisation_of_current_percent": -1}, "ground_state": {"method": "r²SCAN", "program": "dft", "energy_above_hull_meV_per_atom": 0, "magnetic_order": "ferromagnetic", "kind_of_order_is_decided_in_this_method": false}, "notes_on_the_results": {"notes": ["The plasma frequency is 4.02 eV in the ab plane and 4.41 along c, with a root mean square of 4.15.", "The resistivity times λ is 13.7 × 10⁻¹⁶ Ω m² in the ab plane and 13.5 along c, with a harmonic mean of 13.7.", "The mean plasma frequency is 2.92 eV for the majority spin and 2.95 eV for the minority spin, which add in squares. In these sums the two spins have 0.36 and 0.25 states per eV and atom, with root-mean-square velocities of 4.06 and 4.93 × 10⁵ m/s. With one relaxation time, the current's spin polarisation is 1%, in favour of the minority spin.", "The remaining notes are on the crystal's structure and ground state.", "The magnetic order is undecided, since the lowest states are too close to rank with confidence.", "The ground state leaves out spin–orbit coupling, which is strong on Ru, and can change or remove the moments, and with them the order and any gap."]}, "run_times": {"this_property": ["r²SCAN single point with band energies, 3 runs (6 atoms, 1,024 k-points, spin-polarised): from 11 s (bands at 85 k-points) to 16 s (bands at 320 k-points) on 16 vCPUs (AMD EPYC), summing to 41 s.", "BoltzTraP2, band interpolation and Boltzmann transport, 2 runs (6 atoms, 14 bands): 8 s (85 irreducible k-points) and 8 s (231 irreducible k-points) on 4 vCPUs (AMD EPYC).", "Together these used 12 vCPU-minutes."]}}